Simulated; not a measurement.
{"formula": "La4Ag3Sb8", "space_group": "I-42m", "property": "plasma frequency and Fermi velocity", "method": {"name": "r²SCAN+rVV10", "program": "The DFT code and BoltzTraP2 26.3.1", "known_error": "In our tests on 28 metals, its plasma frequencies missed the measured ones by 13% in the median and were mostly too high, most of all in the magnets Fe and FeSn, at 1.7 and 2.6 times the measured."}, "notes": ["BoltzTraP2 interpolated the bands from 6664 irreducible k-points. The sums over the Fermi surface are at 300 K, without spin–orbit coupling. The plasma frequency is Drude's, unscreened. All electrons are taken to have one mean free path λ, which isn't calculated. Correlations that make electrons heavier are left out."], "structure": {"cell": {"a": 6.272, "c": 21.104}, "sites": [["La", "8i", 0.2477, 0.2477, 0.1269], ["Ag", "2a", 0, 0, 0], ["Ag", "4c", 0, 0.5, 0], ["Sb", "4d", 0, 0.5, 0.25], ["Sb", "4e", 0, 0, 0.2504], ["Sb", "8i", 0.2446, 0.2446, 0.4193]], "relaxed_in": "r²SCAN+rVV10", "starting_structure": "a calculated one, made by putting other elements into a structure from the Materials Project or the Crystallography Open Database and relaxing it with the learned potential PET-OMat"}, "values": {"plasma_frequency_eV": 4.22, "rms_fermi_velocity_1e5_m_per_s": 6.9, "resistivity_times_mean_free_path_1e-16_ohm_m2": 22.3, "lowest_plasma_frequency_eV": 2.16, "highest_plasma_frequency_eV": 4.94, "resistivity_times_mean_free_path_along_best_axis_1e-16_ohm_m2": 17.5, "resistivity_times_mean_free_path_along_worst_axis_1e-16_ohm_m2": 49.4}, "ground_state": {"method": "r²SCAN+rVV10", "program": "dft", "energy_above_hull_meV_per_atom": 41, "magnetic_order": "none"}, "notes_on_the_results": {"notes": ["The plasma frequency is 4.94 eV in the ab plane and 2.16 along c, with a root mean square of 4.22. On their own k-mesh, these sums have 0.40 states per eV and atom at the Fermi level.", "The resistivity times λ is 17.5 × 10⁻¹⁶ Ω m² in the ab plane and 49.4 along c, with a harmonic mean of 22.3."]}, "run_times": {"this_property": ["r²SCAN+rVV10 single point with band energies, 18 runs (15 atoms, 147 k-points): from 16 s (bands at 30 k-points) to 5.2 min (bands at 1,333 k-points) on 16 vCPUs, summing to 44 min.", "BoltzTraP2, band interpolation and Boltzmann transport, 6 runs (15 atoms, 7 bands): from 4 s (30 irreducible k-points) to 70 s (2,310 irreducible k-points) on 4 vCPUs, summing to 1.8 min.", "BoltzTraP2, band interpolation and Boltzmann transport (15 atoms, 7 bands, 6,664 irreducible k-points): 3.3 min on 32 vCPUs (Intel Xeon).", "Together these used 14 vCPU-hours."]}}